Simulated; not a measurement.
{"property": "adsorption energy", "adsorbate": "CH3I", "adsorbate_name": "iodomethane", "adsorbate_formula": "CH3I", "surface": "bare Cu(111)", "series": ["Adsorption of compounds of C on bare Cu(111), changing the ligands", "Adsorption of CH3I on the metals, nitrides and oxides that meet in selective deposition, changing the surface"], "definition": "The energy of the slab with one adsorbate, less those of the relaxed clean slab and the free adsorbate, so that a negative one means binding. It has no zero-point, thermal or spin–orbit term.", "method": "Plane-wave PAW DFT, with a dipole correction and Gaussian smearing of 0.2 eV, extrapolated to none. r²SCAN+rVV10 relaxed the slabs at a cutoff of 570 eV with a shifted 2×2 mesh, and their energies are single points with a shifted 4×4 mesh. rev-vdW-DF2, vdW-DF2 and RPBE each relaxed the lowest structure and its references again, with no search of its own (so a looser form may be lower in it) and with the slab scaled to its own lattice, at 510 eV (570 for vdW-DF2). The free adsorbate is in a box, at Γ with 0.01 eV of smearing. The DFT code's cutoffs are the middle of a smooth edge, and its single points have its search for lower electronic states. The slab's runs have no spin.", "slab": "The slab was cut from the bulk crystal, with 4 atomic layers. The lowest 2 are held at the bulk's places. Its cell has 64 Cu, and one adsorbate on one side, which is 1.14 per nm².", "search": "The learned potential PET-MAD with D3 and another learned potential proposed poses from 208 starts and 48 further moves. DFT took a few steps in 10 trials, and went on to relax 4. The search was for the whole molecule, and didn't look for its reactions, whose products may lie much lower. Starts were put in contact, so a barrier may lie between the gas and a structure here.", "known_errors": "Against 16 measured energies of NH₃ and small organic molecules on Cu, Ag, Au and Pt, r²SCAN+rVV10 failed our check. It missed them by 0.22 eV on average (31% of their mean), always binding too strongly, and changes between like cases by 0.22 eV (42%). The other methods' errors in the energies were 11% in rev-vdW-DF2, 34% in vdW-DF2 and 55% in RPBE (4 cases). Against the RPA on its own structures, on Cu, Ru, Mo and TiN, r²SCAN+rVV10 bound molecules more strongly by 0.42 eV on average (44%, in 38 cases), and atoms and radicals by 0.45 eV (12%, in 17). rev-vdW-DF2 did so by 21% and 13%. In 70 random cases, two searches that were at least as thorough as this one differed by over 0.05 eV in five (by up to 1.2 eV, or about 50%), and in a sixth only one of them found a minimum with the molecule whole. So a lower structure is missed in a few per cent or more. In 25 cases, 1.3 to 2 times the area moved the energy by 0.02 eV on average (1%), and 0.19 at most. On ten metallic faces two more held layers moved CO's and O's energies by 0.06 eV on average (2%), and by 0.13 at most.", "adsorption_energy_eV": {"r²SCAN+rVV10": -0.74, "rev-vdW-DF2": -0.58, "vdW-DF2": -0.36, "RPBE": -0.03}, "agreement": "The 4 functionals agree on the sign. They span 0.71 eV, or 96% of r²SCAN+rVV10's value.", "in_r²SCAN+rVV10": {"geometry": {"about": "A bond here is a distance within 0.4 Å of the sum of two covalent radii, or 0.3 Å with H.", "binding": "Its I is bonded to 2 Cu of the surface.", "bonds_to_the_surface": {"adsorbate I (which had bonds to 1 C) to surface Cu": {"ang": [2.73, 2.79], "bond_index_ICOBI": [0.13, 0.12]}}, "height_of_its_lowest_I_over_the_outermost_Cu_ang": 2.48, "its_most_changed_bonds_free_and_adsorbed_ang": {"I–C": [[2.143, 2.182]], "C–H": [[1.083, 1.087], [1.083, 1.086], [1.083, 1.085]]}, "largest_move_in_the_slab_but_for_H_ang": {"Cu": 0.05}, "shortest_distance_to_its_periodic_images_ang": 7.54}, "parts_of_the_energy_eV": {"straining_the_slab": 0.03, "straining_the_adsorbate": 0.01, "joining_the_two_in_those_shapes": -0.78}, "rVV10's_term_within_the_whole_eV": -0.33, "bader_charges_e": {"net_on_the_adsorbate's_atoms": 0.1, "at_its_closest_bonds_before_and_after": {"adsorbate I (which had bonds to 1 C)": [0.0, 0.09], "surface Cu": [-0.03, 0.03]}}, "dipole_of_the_free_adsorbate_debye": 1.77, "work_function_clean_and_covered_eV": [4.93, 3.88], "d_band_centre_of_the_clean_site_from_the_fermi_level_eV": {"Cu": -2.61}, "vibrations": {"about": "Harmonic and unscaled. The slab is fixed but for atoms bonded to the adsorbate (unless 6.5 or more times as heavy as their partner), so some modes are partly the slab's. The zero-point change is with all of it fixed. The adsorbed list has only modes with over 12% of their kinetic energy on the adsorbate, so it may lack the Cu–I stretching against the surface, in which mostly the slab's lighter atom moves. Modes against the surface are rough, and those under 100 cm⁻¹ aren't listed.", "free_per_cm": [3199, 3198, 3081, 1463, 1463, 1269, 898, 897, 538], "adsorbed_per_cm": [3194, 3172, 3044, 1435, 1432, 1229, 870, 858, 458], "change_of_zero_point_energy_on_adsorption_eV": 0.0}, "other_relaxed_structures": [{"binding": "Its I is bonded to 1 Cu of the surface.", "closest_bonds": ["adsorbate I (which had bonds to 1 C) to surface Cu, 2.63 Å"], "energy_from_the_same_zero_eV": -0.72}], "structure": {"about": "In Å, from the slab's nearest atom, with z along the outward normal.", "cell_ang": [[10.07, 0.0, 0.0], [-5.035, 8.721, 0.0], [0.0, 0.0, 23.0]], "adsorbate": ["C -1.05 -1.75 3.33", "H -1.36 -1.65 4.37", "H -1.72 -2.39 2.76", "H -0.01 -2.05 3.22", "I -1.21 0.23 2.43"], "nearest_atoms_of_the_slab": ["Cu 0.00 0.00 0.00", "Cu -2.55 0.00 -0.01", "Cu -1.27 -2.21 -0.08", "Cu -1.27 2.22 -0.08", "Cu -3.80 -2.19 -0.05", "Cu 1.26 -2.19 -0.05", "Cu -2.53 -4.36 -0.04", "Cu -0.01 -4.36 -0.04", "Cu 1.25 2.20 -0.06", "Cu -3.79 2.20 -0.05"]}}, "as_the_other_functionals_relaxed_it": {"rev-vdW-DF2": {"lattice_longer_by_percent": 1.3, "bond_from_its_I_to_Cu_ang": 2.81}, "vdW-DF2": {"lattice_longer_by_percent": 5.4, "binding": "Its I is near enough to the surface's Cu for a long or partial bond.", "distance_from_its_I_to_Cu_ang": 3.12}, "RPBE": {"lattice_longer_by_percent": 3.2, "binding": "Its I is bonded to 1 Cu of the surface.", "bond_from_its_I_to_Cu_ang": 2.88}}, "orbital_levels_from_the_vacuum_eV": {"about": "An empty level within 1.2 eV of the vacuum is left out.", "r²SCAN+rVV10": {"free_adsorbate": {"highest_filled": -6.41, "lowest_empty": -1.55}}}, "runs_below": "They are those on the slab with its adsorbate, and any that ran out of memory. The references' had like inputs, and are left out with their warnings. The first steps were stopped after six on purpose, which the DFT code can call a failure.", "run_times": ["relaxations with a learned potential, and not DFT (69 atoms): 13 s on one shared H100.", "search for poses with the learned potential PET-MAD-S 1.6.0 and D3 (69 atoms): 703 s on 16 vCPUs (AMD EPYC).", "r²SCAN+rVV10 first steps from several poses in the DFT code, 3 runs (69 atoms): 267 to 805 s each on 8 vCPUs (AMD EPYC, Intel Xeon).", "r²SCAN+rVV10 relaxation, 3 runs (69 atoms): 82 to 108 s each on 8 vCPUs (AMD EPYC).", "r²SCAN+rVV10 forces at displaced structures, for vibrations, in the DFT code, 2 runs (69 atoms): 2,773 to 3,191 s each on 8 vCPUs (AMD EPYC, Intel Xeon).", "r²SCAN+rVV10 single point, 5 runs (69 atoms): 451 to 1,104 s each on 8 vCPUs (AMD EPYC).", "rev-vdW-DF2 relaxation (69 atoms): 305 s on 8 vCPUs (AMD EPYC).", "rev-vdW-DF2 single point (69 atoms): 93 s on 8 vCPUs (AMD EPYC).", "vdW-DF2 relaxation (69 atoms): 493 s on 8 vCPUs (AMD EPYC).", "vdW-DF2 single point (69 atoms): 111 s on 16 vCPUs (Intel Xeon).", "RPBE relaxation (69 atoms): 279 s on 8 vCPUs (AMD EPYC).", "RPBE single point (69 atoms): 86 s on 16 vCPUs (AMD EPYC)."]}